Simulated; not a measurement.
{"formula": "Ti2Ni2Cu3", "space_group": "C2/m", "property": "Bader charges", "method": {"name": "r²SCAN, with Bader's analysis of the density", "program": "our DFT code", "known_error": "In our tests on over 100 crystals, our DFT code's and VASP's mean charges of an element differed by 0.01 e in the median, and by about 0.3 e at most, in perchlorates, where our DFT code's match a calculation with all the electrons."}, "notes": ["A Bader charge is not an oxidation state: in a salt it's usually smaller, and in an alloy it also counts how the atoms share the space.", "Our own script averages the atoms' charges, and gives any maximum of the density on a bond between two like atoms of a non-metal or metalloid to those atoms.", "Electrons between the atoms, as in an electride, count as an atom's unless the density has a maximum there."], "values": {"mean_charges_e": {"Ti": 1.39, "Ni": -0.75, "Cu": -0.43}, "mean_basin_volumes_Å3": {"Ti": 9.6, "Ni": 13.9, "Cu": 13.2}}, "structure": {"cell": {"a": 8.344, "b": 3.43, "c": 6.097, "beta": 96.38}, "sites": [["Ti", "4i", 0.4168, 0, 0.291], ["Ni", "4i", 0.1389, 0, 0.43], ["Cu", "2a", 0, 0, 0], ["Cu", "4i", 0.2957, 0, 0.8617]], "relaxed_in": "r²SCAN", "starting_structure": "a calculated one from the Alexandria database"}, "ground_state": {"method": "r²SCAN", "program": "our DFT code", "energy_above_hull_meV_per_atom": 35, "magnetic_order": "none"}, "run_times": {"this_property": ["Our DFT code, r²SCAN single point with Bader charges (7 atoms, 980 k-points): 50 s on 4 vCPUs (AMD EPYC)."]}}